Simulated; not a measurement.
{"material": "amorphous Ti₀.₇Si₀.₃O₂ on InAlAs₂", "family": "amorphous insulators on silicon, germanium and other cubic channels", "design": {"channel": "InAlAs2", "host": "Ti", "guest": "Si", "share": 0.3, "nitrogen": 0}, "what": "one periodic stack of amorphous Ti₀.₇Si₀.₃O₂ and InAlAs₂(001), with two interfaces", "formula": "Al24In24Ti35As40O112Si15", "method": "A stack is periodic, with two abrupt interfaces on InAlAs₂(001), and has no native oxide, interlayer, hydrogen or fixed charge. Both of the channel's faces end in Al and In. The insulator has just enough extra anions to take the electrons of the faces' cut bonds. The channel is an unstrained, ordered cell of eight atoms, and not a random alloy. The insulator was melted and quenched between the faces by the learned potential PET-MAD, with every mass set to 25 u, under restraints that keep the channel whole, its back bonds free of anions, the anions apart and the film unpolarised. Then r²SCAN relaxed it for up to about eight steps at one k-point, with the channel's inner planes held, and lined up the two sides by the potentials at their atoms. The insulator's edges are medians over 6 cells of the glass alone, which PET-MAD quenched and r²SCAN relaxed. They are from PBE0 with 1/ε∞ of exact exchange, in one snapshot of PET-MAD's zero-point and 300 K vibrations. The channel's edges are HSE06's at r²SCAN's lattice, with the valence edge raised as spin–orbit coupling raises r²SCAN's. The code is our DFT code, but for the channel's lattice and spin–orbit shift and the glass's ε∞, which are VASP's.", "check_against_measurements": {"summary": "This method failed its check, against internal photoemission from one group on 12 channels and photoemission from seven groups on silicon. Between channels, a change in the insulator's conduction edge over the channel's valence edge was 0.68 eV off (root mean square), where 0.5 was allowed and predicting no change gives 0.70. A change of insulator was 0.69 eV off for electrons, against 0.64, and 0.87 for holes, against 0.92. Without silica, both were about twice as far off as predicting no change. Against internal photoemission, the conduction edges of insulators other than silica lay 0.5 eV too low on silicon, on average, and 0.5 eV too high on germanium. Barriers for holes were 0.7 eV too high on average, and Al₂O₃'s and HfO₂'s on silicon 0.9 to 2.3 eV too high. Nine of the alloy channels weren't compared, SiGe among them. The channel's gap, which the barrier for electrons subtracts, is unchecked, as are the density, the permittivity and the bonds.", "properties": {}}, "caveats": ["The potential feels no long-range field, and it sets where the ions near the interface end up, and so the interface's dipole. Melting eight pairs again in r²SCAN moved their mean barriers by up to 0.7 eV, and the standard errors leave that out.", "A stack has a gap if r²SCAN gives it over 0.3 eV at its one k-point. The others are averaged in, and the mean is unsound if they are the majority.", "By our own rule, a cell is partly crystallised if its cations' strongest Bragg peak is over half a perfect crystal's. Glassy ones have 0.15 to 0.4 of it, and some lie between.", "The hybrid's gaps of these glasses can miss those of real films by about 2 eV either way. Silica's is 9.9 eV against a measured 8.9 (Afanas'ev and Stesmans, 2000)."], "this_stack": {"electron_barrier_ev": 1.353, "hole_barrier_ev": 3.189, "r2scan_gap_at_one_k_point_ev": 1.562}, "mean_of_all_stacks": {"electron_barrier_ev": 0.887, "hole_barrier_ev": 3.653, "percent_with_a_gap": 100.0}, "partly_crystallised": false, "strongest_bragg_peak_of_the_cations": 0.229, "mean_atom_of_the_channel_faces": {"bonds_to_insulator_anions": 2.188, "bonds_to_insulator_cations": 0.25, "bonds_along_the_face": 0.0, "share_with_under_four_bonds": 0.0}, "largest_force_left_ev_angstrom": 0.12, "quench_ps": 14.4, "structure_from_learned_potential": {"lattice_angstrom": [[11.771, 0.0, 0.0], [0.0, 11.771, 0.0], [0.0, 0.0, 33.932]], "sites_fractional": [["Al", 0.9559, 0.006, 0.4417], ["In", 0.2599, 0.2746, 0.4284], ["Al", 0.004, 0.4892, 0.4391], ["In", 0.2242, 0.7268, 0.4305], ["Al", 0.4982, 0.9813, 0.4469], ["In", 0.7754, 0.2691, 0.4273], ["Al", 0.5056, 0.5107, 0.4343], ["In", 0.7407, 0.7336, 0.423], ["As", 0.1108, 0.3773, 0.3864], ["As", 0.3894, 0.1161, 0.3971], ["As", 0.0971, 0.8812, 0.3971], ["As", 0.3824, 0.6267, 0.3898], ["As", 0.6151, 0.3778, 0.3907], ["As", 0.8843, 0.1211, 0.3861], ["As", 0.6044, 0.8788, 0.3915], ["As", 0.8934, 0.6116, 0.3888], ["Al", 0.0013, 0.2476, 0.3454], ["In", 0.2462, 0.9982, 0.3513], ["Al", 0.9997, 0.7506, 0.3484], ["In", 0.2507, 0.5007, 0.3459], ["Al", 0.4987, 0.2449, 0.3495], ["In", 0.7433, 0.9963, 0.3467], ["Al", 0.4973, 0.7513, 0.3472], ["In", 0.7495, 0.4985, 0.3457], ["As", 0.1142, 0.125, 0.3035], ["As", 0.3858, 0.375, 0.3035], ["As", 0.1142, 0.625, 0.3035], ["As", 0.3858, 0.875, 0.3035], ["As", 0.6142, 0.125, 0.3035], ["As", 0.8858, 0.375, 0.3035], ["As", 0.6142, 0.625, 0.3035], ["As", 0.8858, 0.875, 0.3035], ["Al", 0.0, 0.0, 0.2602], ["In", 0.25, 0.25, 0.2602], ["Al", 0.0, 0.5, 0.2602], ["In", 0.25, 0.75, 0.2602], ["Al", 0.5, 0.0, 0.2602], ["In", 0.75, 0.25, 0.2602], ["Al", 0.5, 0.5, 0.2602], ["In", 0.75, 0.75, 0.2602], ["As", 0.1142, 0.375, 0.2168], ["As", 0.3858, 0.125, 0.2168], ["As", 0.1142, 0.875, 0.2168], ["As", 0.3858, 0.625, 0.2168], ["As", 0.6142, 0.375, 0.2168], ["As", 0.8858, 0.125, 0.2168], ["As", 0.6142, 0.875, 0.2168], ["As", 0.8858, 0.625, 0.2168], ["Al", 0.0, 0.25, 0.1734], ["In", 0.25, 0.0, 0.1734], ["Al", 0.0, 0.75, 0.1734], ["In", 0.25, 0.5, 0.1734], ["Al", 0.5, 0.25, 0.1734], ["In", 0.75, 0.0, 0.1734], ["Al", 0.5, 0.75, 0.1734], ["In", 0.75, 0.5, 0.1734], ["As", 0.1142, 0.125, 0.1301], ["As", 0.3858, 0.375, 0.1301], ["As", 0.1142, 0.625, 0.1301], ["As", 0.3858, 0.875, 0.1301], ["As", 0.6142, 0.125, 0.1301], ["As", 0.8858, 0.375, 0.1301], ["As", 0.6142, 0.625, 0.1301], ["As", 0.8858, 0.875, 0.1301], ["Al", 0.005, 0.0019, 0.0862], ["In", 0.251, 0.2447, 0.0861], ["Al", 0.9999, 0.5029, 0.0875], ["In", 0.2521, 0.7501, 0.0861], ["Al", 0.5055, 0.9962, 0.088], ["In", 0.7462, 0.251, 0.0861], ["Al", 0.503, 0.5013, 0.0878], ["In", 0.765, 0.7337, 0.0899], ["As", 0.107, 0.3739, 0.0455], ["As", 0.393, 0.1193, 0.0437], ["As", 0.1313, 0.8879, 0.0432], ["As", 0.3995, 0.63, 0.0426], ["As", 0.6101, 0.3808, 0.0435], ["As", 0.8878, 0.128, 0.0438], ["As", 0.6294, 0.863, 0.0526], ["As", 0.8952, 0.6257, 0.0413], ["Al", 0.9737, 0.2718, 0.999], ["In", 0.2934, 0.9759, 0.9949], ["Al", 0.0102, 0.7702, 0.0019], ["In", 0.267, 0.4833, 0.0111], ["Al", 0.4818, 0.2625, 0.0002], ["In", 0.7725, 0.9715, 0.0086], ["Al", 0.5332, 0.7509, 0.0017], ["In", 0.7674, 0.4821, 0.0015], ["O", 0.6867, 0.2821, 0.7516], ["O", 0.3577, 0.3776, 0.6957], ["O", 0.2001, 0.2606, 0.5767], ["O", 0.8985, 0.786, 0.6905], ["Si", 0.3266, 0.3741, 0.9354], ["Ti", 0.4463, 0.7805, 0.6891], ["O", 0.6545, 0.6753, 0.8861], ["O", 0.7666, 0.106, 0.6059], ["Si", 0.8115, 0.979, 0.8512], ["O", 0.9356, 0.532, 0.6628], ["O", 0.383, 0.2301, 0.6345], ["O", 0.0986, 0.6867, 0.9729], ["O", 0.2186, 0.8669, 0.8453], ["O", 0.9677, 0.296, 0.9021], ["O", 0.5607, 0.0588, 0.7737], ["O", 0.9346, 0.3476, 0.4492], ["O", 0.7572, 0.853, 0.8481], ["O", 0.5967, 0.0606, 0.4712], ["O", 0.2368, 0.289, 0.9154], ["O", 0.6449, 0.5239, 0.6073], ["O", 0.9189, 0.8777, 0.9811], ["O", 0.0069, 0.1093, 0.4739], ["Ti", 0.9621, 0.7356, 0.5879], ["Ti", 0.9046, 0.869, 0.9249], ["Ti", 0.7222, 0.6389, 0.583], ["O", 0.8541, 0.5765, 0.7306], ["Ti", 0.9161, 0.3861, 0.5806], ["O", 0.5438, 0.2661, 0.4906], ["Ti", 0.842, 0.6448, 0.6806], ["O", 0.0148, 0.8777, 0.5906], ["O", 0.4363, 0.0642, 0.9526], ["Ti", 0.2067, 0.1275, 0.7481], ["O", 0.8451, 0.9877, 0.8978], ["O", 0.0392, 0.8455, 0.9037], ["O", 0.0818, 0.0783, 0.8974], ["O", 0.6201, 0.6955, 0.9658], ["Ti", 0.5789, 0.1107, 0.8233], ["O", 0.064, 0.6487, 0.6153], ["O", 0.5414, 0.2597, 0.8166], ["O", 0.4462, 0.3845, 0.9127], ["O", 0.1554, 0.29, 0.4864], ["O", 0.7609, 0.2125, 0.4844], ["O", 0.4709, 0.9992, 0.8406], ["Ti", 0.1468, 0.6091, 0.7496], ["O", 0.5068, 0.9151, 0.9085], ["Ti", 0.7853, 0.856, 0.5068], ["O", 0.391, 0.3866, 0.4482], ["O", 0.8193, 0.318, 0.6145], ["O", 0.6094, 0.7423, 0.5848], ["O", 0.0796, 0.9263, 0.6909], ["O", 0.8767, 0.1087, 0.758], ["O", 0.0696, 0.2022, 0.9693], ["O", 0.8189, 0.7437, 0.9279], ["Ti", 0.204, 0.3859, 0.7017], ["O", 0.5879, 0.7471, 0.8153], ["O", 0.7883, 0.6484, 0.8233], ["Si", 0.7077, 0.6614, 0.9302], ["O", 0.2241, 0.9053, 0.5417], ["O", 0.0906, 0.0608, 0.7751], ["O", 0.8345, 0.7078, 0.4759], ["Si", 0.4572, 0.3697, 0.4909], ["O", 0.8318, 0.7528, 0.5499], ["O", 0.2294, 0.7251, 0.4939], ["O", 0.2228, 0.8419, 0.626], ["O", 0.4312, 0.8671, 0.5622], ["O", 0.4528, 0.8663, 0.9835], ["O", 0.6153, 0.2459, 0.6403], ["Ti", 0.9954, 0.2541, 0.4883], ["Ti", 0.3277, 0.9776, 0.8204], ["O", 0.8334, 0.6929, 0.6202], ["O", 0.1883, 0.2747, 0.7431], ["Si", 0.8102, 0.513, 0.8258], ["O", 0.166, 0.2753, 0.6656], ["O", 0.9559, 0.8948, 0.755], ["O", 0.3617, 0.3394, 0.9824], ["O", 0.1366, 0.6496, 0.8007], ["Ti", 0.2359, 0.2057, 0.6254], ["Ti", 0.602, 0.3662, 0.7852], ["O", 0.858, 0.4859, 0.8691], ["O", 0.9723, 0.5237, 0.4901], ["O", 0.5229, 0.4901, 0.488], ["Ti", 0.1622, 0.9486, 0.8952], ["O", 0.4624, 0.6805, 0.7397], ["Ti", 0.4537, 0.0388, 0.7356], ["Si", 0.6371, 0.1662, 0.498], ["Ti", 0.2211, 0.7065, 0.8401], ["O", 0.3967, 0.9082, 0.4742], ["O", 0.2548, 0.493, 0.9472], ["O", 0.4439, 0.6965, 0.5135], ["O", 0.9234, 0.9918, 0.8234], ["O", 0.7225, 0.3348, 0.9054], ["O", 0.6441, 0.8094, 0.4941], ["O", 0.3776, 0.8702, 0.7854], ["O", 0.4794, 0.8282, 0.6393], ["Si", 0.5282, 0.8507, 0.5951], ["O", 0.184, 0.4979, 0.5342], ["O", 0.7965, 0.1835, 0.6781], ["O", 0.6903, 0.4498, 0.8173], ["Ti", 0.8704, 0.6169, 0.5161], ["Si", 0.6963, 0.7311, 0.8439], ["O", 0.0622, 0.4824, 0.7414], ["O", 0.5046, 0.9117, 0.7137], ["O", 0.2834, 0.0489, 0.7079], ["Ti", 0.1222, 0.5876, 0.9324], ["Ti", 0.4281, 0.515, 0.7191], ["O", 0.7533, 0.5349, 0.9426], ["O", 0.7214, 0.0757, 0.8386], ["O", 0.5793, 0.2488, 0.9629], ["Ti", 0.5818, 0.6595, 0.498], ["O", 0.6312, 0.1381, 0.5448], ["O", 0.497, 0.4588, 0.7622], ["Ti", 0.4906, 0.2743, 0.6703], ["O", 0.6043, 0.9648, 0.5954], ["Si", 0.5252, 0.9533, 0.954], ["O", 0.1578, 0.5039, 0.6684], ["Si", 0.7485, 0.2143, 0.6344], ["Ti", 0.1235, 0.6094, 0.5043], ["Ti", 0.8647, 0.4084, 0.9144], ["O", 0.7735, 0.9716, 0.5423], ["O", 0.1986, 0.0515, 0.6256], ["O", 0.2785, 0.5377, 0.7362], ["O", 0.2336, 0.9351, 0.9401], ["O", 0.536, 0.1603, 0.8849], ["Ti", 0.4555, 0.7355, 0.7897], ["O", 0.0192, 0.682, 0.5362], ["Ti", 0.587, 0.5487, 0.6555], ["Si", 0.9595, 0.0157, 0.7779], ["O", 0.1768, 0.6443, 0.8854], ["Si", 0.9242, 0.47, 0.7475], ["O", 0.4904, 0.1649, 0.7072], ["O", 0.5556, 0.425, 0.6855], ["O", 0.3621, 0.6645, 0.8247], ["Si", 0.0031, 0.8347, 0.7155], ["O", 0.0878, 0.7296, 0.7252], ["O", 0.2898, 0.0486, 0.8718], ["O", 0.1273, 0.5788, 0.4482], ["Ti", 0.5797, 0.2915, 0.9128], ["O", 0.0018, 0.5065, 0.9302], ["O", 0.9002, 0.3464, 0.7287], ["O", 0.9657, 0.2971, 0.5385], ["O", 0.3255, 0.0914, 0.7824], ["O", 0.3673, 0.3486, 0.5258], ["Si", 0.0542, 0.5283, 0.6385], ["O", 0.7006, 0.5959, 0.5277], ["O", 0.9034, 0.4681, 0.7946], ["O", 0.3029, 0.8193, 0.6962], ["Ti", 0.1631, 0.9269, 0.5887], ["Ti", 0.8123, 0.2227, 0.729], ["O", 0.6541, 0.9752, 0.9646], ["O", 0.0428, 0.4234, 0.6072], ["Ti", 0.2167, 0.3479, 0.5336], ["O", 0.6009, 0.6303, 0.4433], ["O", 0.8727, 0.3577, 0.9771], ["Ti", 0.3507, 0.829, 0.5172], ["Ti", 0.4317, 0.0482, 0.8951], ["O", 0.8618, 0.5236, 0.5662], ["O", 0.4513, 0.6146, 0.6715], ["Ti", 0.2208, 0.9315, 0.6713], ["Si", 0.694, 0.0433, 0.572], ["O", 0.6857, 0.6383, 0.6798], ["Ti", 0.0916, 0.2198, 0.9177], ["O", 0.8558, 0.9219, 0.4641]]}, "structure_after_r2scan": {"lattice_angstrom": [[11.771, 0.0, 0.0], [0.0, 11.771, 0.0], [0.0, 0.0, 33.932]], "sites_fractional": [["Al", 0.9541, 0.0072, 0.4405], ["In", 0.2579, 0.2758, 0.4275], ["Al", 0.0027, 0.4901, 0.4377], ["In", 0.2226, 0.7276, 0.4292], ["Al", 0.4939, 0.9835, 0.445], ["In", 0.7729, 0.2693, 0.4265], ["Al", 0.5032, 0.5111, 0.4331], ["In", 0.7383, 0.736, 0.4215], ["As", 0.1095, 0.377, 0.3856], ["As", 0.3867, 0.1182, 0.3964], ["As", 0.0956, 0.8814, 0.3965], ["As", 0.3809, 0.6282, 0.3894], ["As", 0.6133, 0.3776, 0.3903], ["As", 0.8823, 0.1218, 0.3854], ["As", 0.6014, 0.8794, 0.3908], ["As", 0.8919, 0.6138, 0.3885], ["Al", 0.9998, 0.2469, 0.3451], ["In", 0.2453, 0.9977, 0.351], ["Al", 0.9992, 0.7503, 0.348], ["In", 0.2504, 0.5008, 0.3458], ["Al", 0.4979, 0.2451, 0.3489], ["In", 0.7422, 0.9952, 0.3465], ["Al", 0.4971, 0.7507, 0.3467], ["In", 0.7493, 0.4982, 0.3458], ["As", 0.1142, 0.125, 0.3035], ["As", 0.3858, 0.375, 0.3035], ["As", 0.1142, 0.625, 0.3035], ["As", 0.3858, 0.875, 0.3035], ["As", 0.6142, 0.125, 0.3035], ["As", 0.8858, 0.375, 0.3035], ["As", 0.6142, 0.625, 0.3035], ["As", 0.8858, 0.875, 0.3035], ["Al", 0.0, 0.0, 0.2602], ["In", 0.25, 0.25, 0.2602], ["Al", 0.0, 0.5, 0.2602], ["In", 0.25, 0.75, 0.2602], ["Al", 0.5, 0.0, 0.2602], ["In", 0.75, 0.25, 0.2602], ["Al", 0.5, 0.5, 0.2602], ["In", 0.75, 0.75, 0.2602], ["As", 0.1142, 0.375, 0.2168], ["As", 0.3858, 0.125, 0.2168], ["As", 0.1142, 0.875, 0.2168], ["As", 0.3858, 0.625, 0.2168], ["As", 0.6142, 0.375, 0.2168], ["As", 0.8858, 0.125, 0.2168], ["As", 0.6142, 0.875, 0.2168], ["As", 0.8858, 0.625, 0.2168], ["Al", 0.0, 0.25, 0.1734], ["In", 0.25, 0.0, 0.1734], ["Al", 0.0, 0.75, 0.1734], ["In", 0.25, 0.5, 0.1734], ["Al", 0.5, 0.25, 0.1734], ["In", 0.75, 0.0, 0.1734], ["Al", 0.5, 0.75, 0.1734], ["In", 0.75, 0.5, 0.1734], ["As", 0.1142, 0.125, 0.1301], ["As", 0.3858, 0.375, 0.1301], ["As", 0.1142, 0.625, 0.1301], ["As", 0.3858, 0.875, 0.1301], ["As", 0.6142, 0.125, 0.1301], ["As", 0.8858, 0.375, 0.1301], ["As", 0.6142, 0.625, 0.1301], ["As", 0.8858, 0.875, 0.1301], ["Al", 0.004, 0.002, 0.0859], ["In", 0.2506, 0.2449, 0.086], ["Al", 0.9997, 0.5031, 0.0869], ["In", 0.2513, 0.7505, 0.086], ["Al", 0.5043, 0.997, 0.0875], ["In", 0.7461, 0.2509, 0.0861], ["Al", 0.5028, 0.5016, 0.0873], ["In", 0.7631, 0.7356, 0.0894], ["As", 0.1046, 0.3718, 0.0444], ["As", 0.3919, 0.12, 0.0425], ["As", 0.1293, 0.8868, 0.0422], ["As", 0.3987, 0.6308, 0.0415], ["As", 0.6107, 0.3807, 0.0425], ["As", 0.8856, 0.1276, 0.0427], ["As", 0.6252, 0.862, 0.051], ["As", 0.8947, 0.6273, 0.0404], ["Al", 0.9713, 0.2704, 0.9975], ["In", 0.2898, 0.9769, 0.9939], ["Al", 0.0067, 0.7714, 0.0004], ["In", 0.2632, 0.4851, 0.0107], ["Al", 0.4807, 0.2649, 0.9996], ["In", 0.7673, 0.9729, 0.0072], ["Al", 0.53, 0.7509, 0.9995], ["In", 0.7682, 0.4828, 0.0004], ["O", 0.6805, 0.2852, 0.747], ["O", 0.3516, 0.3827, 0.6935], ["O", 0.1927, 0.2613, 0.5749], ["O", 0.8934, 0.7861, 0.687], ["Si", 0.3231, 0.3744, 0.9352], ["Ti", 0.4393, 0.7831, 0.6877], ["O", 0.6523, 0.6724, 0.8843], ["O", 0.7619, 0.109, 0.6038], ["Si", 0.8048, 0.9785, 0.8493], ["O", 0.9309, 0.531, 0.6593], ["O", 0.3767, 0.2376, 0.6316], ["O", 0.0938, 0.6887, 0.9704], ["O", 0.2163, 0.8636, 0.8442], ["O", 0.9646, 0.2942, 0.901], ["O", 0.5555, 0.0622, 0.7715], ["O", 0.9325, 0.3489, 0.4479], ["O", 0.7484, 0.8537, 0.8458], ["O", 0.5934, 0.0614, 0.4695], ["O", 0.2346, 0.2876, 0.915], ["O", 0.6365, 0.5267, 0.6044], ["O", 0.9151, 0.8791, 0.9793], ["O", 0.0038, 0.1117, 0.4726], ["Ti", 0.9572, 0.7401, 0.586], ["Ti", 0.9011, 0.8702, 0.9235], ["Ti", 0.717, 0.6415, 0.5808], ["O", 0.853, 0.5757, 0.7278], ["Ti", 0.9107, 0.3887, 0.5786], ["O", 0.5386, 0.2668, 0.4882], ["Ti", 0.8384, 0.6439, 0.678], ["O", 0.0097, 0.8825, 0.5882], ["O", 0.4319, 0.0642, 0.9503], ["Ti", 0.2014, 0.1275, 0.7468], ["O", 0.8408, 0.9878, 0.8955], ["O", 0.0351, 0.8459, 0.9015], ["O", 0.079, 0.0787, 0.8948], ["O", 0.6177, 0.6965, 0.9635], ["Ti", 0.5739, 0.1138, 0.8214], ["O", 0.0595, 0.6518, 0.6129], ["O", 0.5386, 0.2632, 0.8132], ["O", 0.4424, 0.3858, 0.9119], ["O", 0.1515, 0.2944, 0.4856], ["O", 0.756, 0.2139, 0.4836], ["O", 0.4672, 0.0012, 0.8383], ["Ti", 0.1429, 0.6128, 0.7478], ["O", 0.504, 0.9181, 0.9059], ["Ti", 0.7807, 0.8578, 0.5049], ["O", 0.3881, 0.3895, 0.4468], ["O", 0.8129, 0.3216, 0.6126], ["O", 0.6053, 0.7467, 0.5834], ["O", 0.073, 0.9269, 0.6875], ["O", 0.8686, 0.1085, 0.7557], ["O", 0.066, 0.1983, 0.9678], ["O", 0.8168, 0.7435, 0.9254], ["Ti", 0.1971, 0.389, 0.7001], ["O", 0.5847, 0.7395, 0.8135], ["O", 0.7889, 0.6487, 0.8224], ["Si", 0.7061, 0.6607, 0.9286], ["O", 0.2194, 0.9116, 0.5398], ["O", 0.0827, 0.0614, 0.7728], ["O", 0.8308, 0.7092, 0.4745], ["Si", 0.4539, 0.3716, 0.4896], ["O", 0.8277, 0.7547, 0.5481], ["O", 0.2236, 0.7292, 0.4926], ["O", 0.2191, 0.8458, 0.6232], ["O", 0.4268, 0.8683, 0.5604], ["O", 0.4493, 0.8656, 0.9808], ["O", 0.6101, 0.2469, 0.6386], ["Ti", 0.9924, 0.2564, 0.487], ["Ti", 0.3241, 0.9751, 0.819], ["O", 0.8289, 0.6935, 0.6177], ["O", 0.1871, 0.2746, 0.7412], ["Si", 0.8119, 0.5132, 0.8241], ["O", 0.1585, 0.2795, 0.6637], ["O", 0.949, 0.896, 0.7517], ["O", 0.3592, 0.3404, 0.9818], ["O", 0.1277, 0.6545, 0.7984], ["Ti", 0.2294, 0.2096, 0.6237], ["Ti", 0.6004, 0.369, 0.7821], ["O", 0.8568, 0.482, 0.8672], ["O", 0.9702, 0.5253, 0.4885], ["O", 0.5205, 0.4914, 0.4868], ["Ti", 0.158, 0.948, 0.8939], ["O", 0.4583, 0.6833, 0.7374], ["Ti", 0.4469, 0.0432, 0.7341], ["Si", 0.6319, 0.1674, 0.4964], ["Ti", 0.2158, 0.7041, 0.8384], ["O", 0.3915, 0.91, 0.4721], ["O", 0.2507, 0.4932, 0.9462], ["O", 0.4382, 0.6994, 0.51], ["O", 0.9154, 0.9898, 0.8207], ["O", 0.7181, 0.3349, 0.904], ["O", 0.6401, 0.8114, 0.4912], ["O", 0.3756, 0.8663, 0.7846], ["O", 0.4723, 0.8296, 0.6376], ["Si", 0.5227, 0.8536, 0.5937], ["O", 0.1815, 0.5014, 0.5331], ["O", 0.7945, 0.1864, 0.6757], ["O", 0.6932, 0.4496, 0.8134], ["Ti", 0.8685, 0.6191, 0.5145], ["Si", 0.6934, 0.7288, 0.8425], ["O", 0.0619, 0.483, 0.738], ["O", 0.4948, 0.9159, 0.7116], ["O", 0.2755, 0.0507, 0.706], ["Ti", 0.1185, 0.5872, 0.9311], ["Ti", 0.4236, 0.5173, 0.7167], ["O", 0.7522, 0.5347, 0.941], ["O", 0.7159, 0.0769, 0.8365], ["O", 0.5753, 0.2474, 0.9613], ["Ti", 0.5775, 0.6625, 0.4956], ["O", 0.624, 0.1396, 0.5432], ["O", 0.4949, 0.4628, 0.7597], ["Ti", 0.4844, 0.2777, 0.6679], ["O", 0.597, 0.9689, 0.5945], ["Si", 0.5214, 0.9539, 0.9519], ["O", 0.1544, 0.506, 0.6654], ["Si", 0.7438, 0.2169, 0.6324], ["Ti", 0.1207, 0.6117, 0.5028], ["Ti", 0.8615, 0.4063, 0.9135], ["O", 0.7654, 0.9718, 0.541], ["O", 0.194, 0.0548, 0.6242], ["O", 0.2747, 0.543, 0.734], ["O", 0.23, 0.9361, 0.9386], ["O", 0.5294, 0.1647, 0.8821], ["Ti", 0.4509, 0.7308, 0.7885], ["O", 0.015, 0.6851, 0.5343], ["Ti", 0.5815, 0.5512, 0.6529], ["Si", 0.9518, 0.0153, 0.7755], ["O", 0.1721, 0.6408, 0.8833], ["Si", 0.924, 0.4708, 0.7455], ["O", 0.4808, 0.1691, 0.7051], ["O", 0.5504, 0.4271, 0.6828], ["O", 0.3545, 0.6577, 0.8217], ["Si", 0.997, 0.8354, 0.7125], ["O", 0.0818, 0.7304, 0.7222], ["O", 0.2859, 0.0475, 0.8694], ["O", 0.1266, 0.5793, 0.447], ["Ti", 0.5751, 0.2929, 0.9118], ["O", 0.9991, 0.5051, 0.9286], ["O", 0.8997, 0.3464, 0.7273], ["O", 0.9602, 0.2993, 0.5371], ["O", 0.3224, 0.0883, 0.7799], ["O", 0.3642, 0.3512, 0.5247], ["Si", 0.0506, 0.5305, 0.6356], ["O", 0.6953, 0.6004, 0.5258], ["O", 0.9066, 0.4719, 0.7927], ["O", 0.2947, 0.8193, 0.6939], ["Ti", 0.1578, 0.9329, 0.5866], ["Ti", 0.8088, 0.2245, 0.7267], ["O", 0.6504, 0.9771, 0.9624], ["O", 0.0401, 0.427, 0.6036], ["Ti", 0.2134, 0.3515, 0.5325], ["O", 0.5986, 0.6312, 0.4415], ["O", 0.8712, 0.3568, 0.9748], ["Ti", 0.3462, 0.8315, 0.5154], ["Ti", 0.4273, 0.0506, 0.8934], ["O", 0.8556, 0.5257, 0.5638], ["O", 0.4458, 0.6169, 0.6694], ["Ti", 0.2153, 0.9336, 0.6689], ["Si", 0.6871, 0.0455, 0.5705], ["O", 0.6818, 0.6374, 0.6777], ["Ti", 0.0888, 0.2189, 0.9166], ["O", 0.8525, 0.9233, 0.4624]]}, "definitions": "The barrier for holes is the channel's valence edge less the insulator's, and that for electrons is the insulator's conduction edge less the channel's. By our own rule, the glass's valence edge passes over one filled level for every 20 anions, which in oxides usually puts it 0.2 to 0.7 eV under the highest, and with nitrogen can put it further. Its conduction edge passes over up to as many empty levels that are spread over fewer than ten atoms.", "run_times": ["r²SCAN and HSE06 on the channel's crystal in our DFT code (8 atoms): 322 s on 16 vCPUs (Intel Xeon).", "melt, quench and vibrations of the glass with PET-MAD, 6 runs (108 atoms): 1,566 to 6,342 s each on 4 vCPUs (AMD EPYC, Intel Xeon).", "r²SCAN relaxation of the glass in our DFT code, 6 runs (108 atoms): 240 to 844 s each on 16 vCPUs (AMD EPYC, Intel Xeon).", "levels of the glass in our DFT code, once with HSE06 and twice with dielectric-dependent PBE0, 6 runs (108 atoms): 323 to 597 s each on 16 vCPUs (AMD EPYC, Intel Xeon).", "melt and quench of the insulator on the channel with PET-MAD, 10 runs (250 atoms): 665 to 2,977 s each on 16 vCPUs (AMD EPYC, Intel Xeon).", "r²SCAN relaxation of the stack in our DFT code, 10 runs (250 atoms): 241 to 758 s each on 16 vCPUs (AMD EPYC, Intel Xeon)."]}